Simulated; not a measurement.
{"formula": "RbZn2(HPO4)(PO4)", "space_group": "P-1", "property": "refractive index and optical absorption", "method": {"name": "r²SCAN by independent particles, moved to HSE06's gap, without excitons, local fields, phonons or spin–orbit coupling", "program": "dft", "known_error": "In our tests on 54 crystals with direct gaps over 1.2 eV, it missed the refractive index measured below the gap by 3% on average, while Abbe numbers were about a quarter too high, and absorption near the edge was often only half the measured."}, "notes": ["The remaining notes are on the crystal's structure and ground state.", "The gap in r²SCAN is typically 20 to 30% too narrow, by our tests."], "structure": {"cell": {"a": 5.237, "b": 8.87, "c": 9.76, "alpha": 75.36, "beta": 77.3, "gamma": 73.74}, "sites": [["Rb", "2i", 0.2079, 0.2064, 0.3213], ["Zn", "2i", 0.1144, 0.1166, 0.7734], ["Zn", "2i", 0.3094, 0.3887, 0.8883], ["H", "2i", 0.44, 0.5797, 0.5963], ["P", "2i", 0.17, 0.7443, 0.9506], ["P", "2i", 0.3876, 0.7471, 0.3862], ["O", "2i", 0.0282, 0.2686, 0.9021], ["O", "2i", 0.0706, 0.9046, 0.8528], ["O", "2i", 0.0849, 0.7971, 0.3863], ["O", "2i", 0.1475, 0.6116, 0.8823], ["O", "2i", 0.4285, 0.6951, 0.5493], ["O", "2i", 0.4557, 0.7265, 0.9757], ["O", "2i", 0.4732, 0.3983, 0.6844], ["O", "2i", 0.4834, 0.1119, 0.6801]], "relaxed_in": "r²SCAN", "starting_structure": "a measured one from the Crystallography Open Database"}, "values": {"refractive_index_at_long_wavelengths": 1.53, "electronic_permittivity": 2.34, "refractive_index_at_589_nm": 1.54, "refractive_index_at_589_nm_by_polarisation": {"at 42° from c": 1.53, "at 28° from a": 1.54, "at 24° from b": 1.55}, "birefringence_at_long_wavelengths": 0.02, "birefringence_at_589_nm": 0.021, "abbe_number": 73, "onset_of_direct_absorption_at_1_per_μm_eV": 6.8, "onset_above_band_gap_eV": 0.84, "onset_of_direct_absorption_at_10_per_μm_eV": 7.49, "direct_absorption_at_589_nm_per_μm": 0, "efficiency_of_an_ideal_solar_cell_0.5_μm_thick_by_direct_absorption_percent": 0.0}, "ground_state": {"method": "r²SCAN", "program": "dft", "energy_above_hull_meV_per_atom": 0, "magnetic_order": "none"}, "notes_on_the_results": {"notes": ["Every transition is moved up by 1.30 eV, which makes the least direct gap 6.00 eV, as in HSE06. The band gap in HSE06 is 5.96 eV, and without phonons nothing is absorbed between the two.", "The transition across r²SCAN's least direct gap, at Γ, is forbidden or nearly so: its Kane energy 2|p|²/m is under 0.01 eV. The first transition at that point whose mean Kane energy is 1 eV or more lies 0.97 eV higher.", "Direct absorption that is under 1 per μm, but can still matter in a thick piece, begins at the least direct gap of 6.00 eV.", "Some polarisation reaches 1 per μm at 6.66 eV, and at 6.88 eV all of them do, a spread of 0.22 eV. The first polarisation lies at 14° from b and the last at 16° from a, 65° apart.", "The onsets share the error of HSE06's gap. In our tests on crystals other than halides to which it gave 4 to 6 eV, HSE06 missed 14 measured band gaps by 0.4 eV on average, nearly always too narrow, and 28 edges of absorption by as much, either way."]}, "run_times": {"this_property": ["HSE06 single point with band energies (28 atoms, 18 k-points, bands at 7 k-points): 45 s on 16 vCPUs (AMD EPYC).", "r²SCAN single point with independent-particle optics, 2 runs (28 atoms, 48 k-points): 19 s (1 k-point for the optics, 55 empty bands) and 9.3 min (88 empty bands) on 16 vCPUs.", "Together these used 2.8 vCPU-hours."]}}